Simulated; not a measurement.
{"material": "amorphous Ti₃₉Al₃₀W₂₅Ta₆", "family": "amorphous metals", "design": {"base": "Ti", "second": "Ta", "second_percent": 6, "third": "W", "third_percent": 25, "fourth": "Al", "fourth_percent": 30}, "nominal_atomic_percent": {"Al": 30.0, "Ta": 6.0, "Ti": 39.0, "W": 25.0}, "method": "One cell of this glass, which learned potentials quenched from the melt and DFT then relaxed. One cell's values scatter about the glass's. So fast a quench leaves more disorder than a real glass has, and the composition may really crystallise or unmix. VASP then calculated the cells in r²SCAN at one k-point, without spin. A cell counts as relaxed if no force is over 0.15 eV/Å. A learned potential proposes how the ions follow a strain, and directions in which it slides are pinned. That can leave one cell's modulus a fifth too high. The moduli are Voigt's averages, an upper bound. Neighbours are counted within the mean of their solid-angle shells, and their means are over the atoms. The mean bond length is over all those pairs. The check against measurements used each kind of bond's median instead, and not this mean. The formation energy is from the elements' crystals and molecules, whose runs had their own cutoff and k-meshes, with no correction.", "check_against_measurements": {"summary": "Against measurements on amorphous metals, this method's mean error, and its root-mean-square error in a change, were: density 3% high and 9% (31 cases); Young's modulus 9% low and 17% (58 cases, and 2 with no value). Over amorphous materials of all sorts, they were 1% high and 2% for 50 bond lengths, and 1% high and 13% for 53 coordination numbers. No formation energy or thermal conductivity was compared. Magnetisations were compared almost only for alloys rich in Fe, Co and Ni. The spins start parallel, so a dilute alloy can keep a moment here and really be no ferromagnet, as Co₄₅Y₅₅ did, with 0.12 T.", "properties": {"density": {"bar": "missed, with an error in a change of 9%, against a bar of 5.5% and 80% for predicting no change", "least_change_taken_as_resolved": "10%"}, "Young's modulus": {"bar": "missed, with an error in a change of 17% (20% among films), against a bar of 11% and 81% for predicting no change", "least_change_taken_as_resolved": "22%"}}}, "atoms_in_the_cell": {"Al": 30, "Ta": 6, "Ti": 39, "W": 25}, "density_g_per_cm3": 8.389, "youngs_modulus_gpa": null, "mean_coordination": 12.36, "mean_bond_length_angstrom": 2.895, "formation_energy_ev_per_atom": -0.03, "bulk_modulus_gpa": null, "shear_modulus_gpa": null, "failures": [], "structure_from_the_learned_potential": {"cubic_cell_side_angstrom": 11.857, "positions_angstrom": {"Al": [[8.453, 6.352, 11.178], [8.932, 0.665, 7.163], [2.719, 4.096, 7.52], [4.691, 2.483, 0.454], [7.586, 3.289, 6.737], [4.668, 3.864, 2.639], [7.531, 6.022, 6.828], [4.626, 1.057, 9.956], [0.506, 11.739, 10.342], [2.834, 6.734, 6.795], [11.323, 3.364, 0.827], [8.506, 9.308, 10.317], [2.442, 5.365, 3.461], [3.245, 9.391, 6.265], [9.02, 8.399, 1.101], [10.18, 9.867, 7.229], [8.366, 10.91, 5.154], [7.697, 9.314, 3.227], [1.114, 2.055, 6.057], [2.453, 11.568, 1.307], [10.999, 7.415, 11.25], [1.053, 10.704, 5.431], [3.752, 8.862, 0.068], [11.61, 6.121, 3.658], [9.786, 11.601, 9.544], [8.198, 8.413, 6.004], [9.214, 7.203, 3.616], [1.852, 10.773, 8.023], [0.081, 3.361, 8.176], [1.416, 4.187, 10.464]], "Ta": [[4.632, 11.034, 7.99], [5.035, 11.452, 0.437], [8.168, 1.671, 4.57], [0.165, 3.396, 3.657], [10.496, 10.394, 0.153], [7.057, 1.818, 1.809]], "Ti": [[3.146, 8.525, 9.083], [9.33, 1.191, 0.035], [0.506, 6.212, 8.522], [5.439, 7.96, 7.101], [6.796, 7.386, 9.323], [7.248, 4.299, 3.122], [3.11, 3.004, 4.739], [6.477, 7.1, 4.379], [2.151, 2.862, 1.853], [10.811, 0.537, 4.628], [3.692, 0.406, 5.709], [5.246, 9.163, 2.38], [9.645, 7.351, 8.614], [3.306, 10.315, 3.633], [9.962, 5.582, 1.548], [11.759, 0.778, 1.421], [2.314, 1.726, 11.342], [0.585, 8.403, 7.028], [5.049, 2.476, 7.699], [11.564, 8.176, 1.914], [11.815, 9.295, 9.494], [10.614, 4.809, 10.313], [1.402, 8.124, 4.446], [7.424, 10.133, 7.878], [1.83, 7.001, 11.027], [9.449, 4.737, 4.743], [0.579, 5.076, 5.948], [1.639, 0.8, 3.654], [6.082, 4.899, 0.024], [6.429, 8.19, 0.149], [7.572, 4.598, 9.28], [4.818, 5.09, 5.22], [2.281, 1.557, 8.703], [7.569, 10.879, 0.612], [6.856, 2.293, 10.73], [10.632, 9.355, 4.522], [9.379, 11.504, 2.555], [11.553, 0.56, 7.661], [5.021, 5.429, 8.202]], "W": [[8.6, 3.743, 0.202], [2.963, 10.945, 10.429], [0.529, 10.368, 2.777], [7.115, 0.128, 9.408], [9.881, 4.864, 7.521], [4.195, 1.123, 2.747], [5.674, 9.846, 10.116], [6.418, 0.45, 6.421], [10.359, 2.703, 6.022], [10.464, 6.956, 6.028], [6.237, 11.615, 3.484], [0.865, 5.566, 1.173], [5.755, 9.85, 5.322], [9.591, 2.581, 2.644], [4.77, 6.521, 2.091], [3.304, 4.928, 0.427], [4.09, 3.681, 9.979], [4.575, 6.712, 10.53], [5.611, 2.406, 4.692], [4.028, 7.602, 4.423], [1.167, 9.642, 0.041], [2.266, 7.643, 1.954], [9.313, 2.538, 9.045], [11.365, 2.154, 10.409], [7.35, 6.471, 1.856]]}}, "structure_relaxed_by_dft": {"cubic_cell_side_angstrom": 11.827, "positions_angstrom": {"Al": [[8.445, 6.322, 11.157], [8.989, 0.598, 7.122], [2.729, 4.123, 7.473], [4.664, 2.5, 0.449], [7.573, 3.234, 6.765], [4.775, 3.986, 2.627], [7.528, 5.922, 6.689], [4.609, 1.027, 9.899], [0.444, 11.708, 10.475], [2.842, 6.724, 6.865], [11.319, 3.29, 0.811], [8.383, 9.335, 10.34], [2.426, 5.377, 3.418], [3.189, 9.393, 6.244], [8.892, 8.339, 1.133], [10.273, 9.968, 7.173], [8.339, 10.855, 5.176], [7.679, 9.239, 3.312], [1.16, 2.019, 6.061], [2.444, 11.56, 1.34], [10.982, 7.38, 11.266], [1.02, 10.724, 5.474], [3.77, 8.793, 0.031], [11.581, 6.151, 3.653], [9.748, 11.475, 9.526], [8.104, 8.325, 5.995], [9.084, 7.058, 3.668], [1.854, 10.871, 8.022], [0.13, 3.447, 8.153], [1.446, 4.182, 10.42]], "Ta": [[4.65, 10.964, 7.859], [5.025, 11.433, 0.412], [8.223, 1.652, 4.565], [0.153, 3.424, 3.639], [10.442, 10.258, 0.183], [7.111, 1.813, 1.808]], "Ti": [[3.046, 8.634, 9.086], [9.347, 1.102, 0.008], [0.458, 6.224, 8.531], [5.388, 7.975, 7.146], [6.923, 7.338, 9.175], [7.435, 4.219, 3.21], [3.109, 3.022, 4.692], [6.336, 6.982, 4.32], [2.161, 2.888, 1.871], [10.789, 0.476, 4.691], [3.728, 0.458, 5.611], [5.274, 9.148, 2.36], [9.703, 7.468, 8.626], [3.329, 10.331, 3.637], [9.887, 5.48, 1.586], [11.665, 0.699, 1.446], [2.275, 1.737, 11.356], [0.637, 8.399, 7.062], [4.956, 2.404, 7.579], [11.405, 8.179, 1.961], [0.048, 9.283, 9.501], [10.585, 4.8, 10.318], [1.367, 8.197, 4.448], [7.439, 10.033, 7.864], [1.869, 6.922, 10.965], [9.523, 4.675, 4.816], [0.588, 5.114, 5.959], [1.643, 0.808, 3.658], [6.033, 4.923, 11.727], [6.385, 8.109, 0.045], [7.551, 4.562, 9.252], [4.541, 5.123, 5.261], [2.248, 1.655, 8.766], [7.519, 10.878, 0.72], [6.839, 2.232, 10.733], [10.553, 9.256, 4.516], [9.377, 11.333, 2.594], [11.518, 0.73, 7.805], [5.164, 5.292, 8.011]], "W": [[8.581, 3.681, 0.131], [2.922, 10.97, 10.494], [0.505, 10.342, 2.82], [7.119, 0.293, 9.153], [9.841, 4.88, 7.562], [4.199, 1.17, 2.751], [5.583, 9.781, 10.013], [6.475, 0.499, 6.431], [10.364, 2.663, 6.112], [10.48, 6.958, 6.034], [6.233, 11.61, 3.524], [0.826, 5.495, 1.184], [5.731, 9.781, 5.323], [9.657, 2.491, 2.628], [4.675, 6.695, 1.782], [3.273, 4.92, 0.461], [4.139, 3.696, 9.912], [4.581, 6.754, 10.218], [5.659, 2.456, 4.655], [3.91, 7.632, 4.37], [1.186, 9.569, 0.101], [2.141, 7.623, 1.91], [9.289, 2.486, 9.004], [11.39, 2.184, 10.34], [7.243, 6.394, 1.82]]}}, "notes_on_the_results": {"why_null": "Values of youngs_modulus_gpa, bulk_modulus_gpa and shear_modulus_gpa that aren't known to be sound are left out."}, "run_times": ["melt and quench on the learned potential PET-MAD-S 1.6, 6 runs (100 atoms): 3,470 to 8,912 s each on 4 vCPUs (Intel Xeon).", "r²SCAN relaxation in VASP, 6 runs (100 atoms): 1,251 to 2,170 s each on 16 vCPUs (AMD EPYC, Intel Xeon).", "r²SCAN elastic constants in VASP, 6 runs (100 atoms): 1,083 to 2,262 s each on 16 vCPUs (AMD EPYC, Intel Xeon)."]}